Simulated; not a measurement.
{"formula": "ZrRh6Zn5", "space_group": "Cmmm", "property": "orbital make-up of the electronic states", "method": {"name": "r²SCAN, with Löwdin's projections of the states", "program": "our DFT code", "known_error": "In our tests on 61 crystals, our DFT code and VASP agreed within 0.05 eV on a centre and 1 point on a share nine times in ten, but another choice of orbitals often changes a share by 10 to 60% of itself, and typically moves a centre by 0.1 eV, or by 0.3 for an early metal's d and 0.7 for a metal's p."}, "notes": ["Our DFT code projects the states on free atoms' orbitals, made orthogonal by Löwdin's method, and our own script averages over energy, so counts and shares are approximate.", "A shell's centre is the mean energy of the middle 80% of its filled states, over all its element's atoms, and its marks are the means around their 10% and 90% points. Its count includes its share of the bonds, so a formally empty shell has one too.", "In our tests against measurement (in arXiv:1505.05245 and arXiv:2007.11150), r²SCAN put the d states of Zn and Cd 1.6 to 3.2 eV too high.", "Energies are from the Fermi level, and states are counted down to −12 eV, or −17 for Zr 4d and Zn 3d. A shell may have gaps between its marks, so its centre is a mean and needn't be a level. Weight in a distant band can pull a mark far out, and the centre too.", "Densities of states are of both spins, and are converged to about 5%, except beside narrow peaks and in dips. Those at the Fermi level are averaged over about 0.1 eV, so beside a steep edge they take in its tail.", "The rest of the states lies in shells that aren't named, such as most elements' outer s, or in no orbital, as between the atoms. Most metals' empty p shells aren't projected on, so their neighbours' counts and shares take in part of that weight."], "structure": {"cell": {"a": 4.299, "b": 12.815, "c": 6.077}, "sites": [["Zr", "2a", 0, 0, 0], ["Rh", "4l", 0, 0.5, 0.2603], ["Rh", "8n", 0, 0.17, 0.2548], ["Zn", "2d", 0, 0, 0.5], ["Zn", "4i", 0, 0.3331, 0], ["Zn", "4j", 0, 0.3345, 0.5]], "relaxed_in": "r²SCAN", "starting_structure": "a calculated one from the Alexandria database"}, "values": {"filled_shells": {"Zr 4d": {"electrons_per_atom": 3.0, "centre_eV": -3.09, "lower_mark_eV": -5.7, "upper_mark_eV": -1.2}, "Rh 4d": {"electrons_per_atom": 8.6, "centre_eV": -2.2, "lower_mark_eV": -4.6, "upper_mark_eV": -0.7}, "Zn 3d": {"electrons_per_atom": 10.0, "centre_eV": -6.85, "lower_mark_eV": -7.2, "upper_mark_eV": -6.0}}, "states_at_the_fermi_level_per_eV_per_atom": 0.36, "mean_states_per_eV_per_atom_in_ranges_from_the_fermi_level": {"−1.5 to 0 eV": 1.1, "−0.3 to 0 eV": 0.43, "0 to 0.3 eV": 0.35, "0 to 1.5 eV": 0.27}, "shares_at_the_fermi_level_percent": {"Rh 4d": 69, "Zr 4d": 5, "Zn 3d": 2, "the rest": 25}, "states_at_the_fermi_level_per_eV_per_atom_of_its_element": {"Zr 4d": 0.2, "Rh 4d": 0.5, "Zn 3d": 0.013}}, "ground_state": {"method": "r²SCAN", "program": "our DFT code", "energy_above_hull_meV_per_atom": 0, "magnetic_order": "none"}, "notes_on_the_results": {"notes": ["Within 1.5 eV of the Fermi level the density of states, per eV and atom and averaged over about 0.1 eV, is highest (1.52) at −0.80 eV. Within 1.5 eV of the Fermi level it is lowest (0.13) at +0.90 eV."]}, "run_times": {"this_property": ["Our DFT code, r²SCAN single point with density of states (12 atoms, 486 k-points, 2,816-point k-mesh for the density of states): 48 s on 16 vCPUs (AMD EPYC)."]}}